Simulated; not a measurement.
{"formula": "Na4Y3USe8", "space_group": "R-3m", "property": "refractive index and optical absorption", "method": {"name": "r²SCAN+rVV10 by independent particles, moved to HSE06's gap, without excitons, local fields, phonons or spin–orbit coupling", "program": "dft", "known_error": "We have no test on magnets, and in our tests on 54 other crystals with direct gaps over 1.2 eV, it missed the refractive index measured below the gap by 3% on average."}, "notes": ["Spin–orbit coupling, which is left out, splits a partly filled f shell, and may change the gap and this spectrum markedly.", "The onsets share the error of HSE06's gap. We have no test on such magnets, and in our tests on four magnetic dioxides of actinides HSE06 missed the measured gap by 0.3 eV on average.", "The remaining notes are on the crystal's structure and ground state.", "A partly filled 5f shell has several states in r²SCAN, and a calculation can end in one that is up to 0.1 eV per atom above the lowest, with another gap and another ranking of the magnetic orders.", "The ground state's moments on uranium are the spins alone, without the orbital moments that spin–orbit coupling brings. The real moments on uranium, and their order, may be quite different, or they may vanish.", "r²SCAN puts the filled 5f levels of uranium too high and the empty ones too low, so the real gap may be much wider than r²SCAN's.", "r²SCAN+rVV10 can choose the wrong magnetic order, or give one to a crystal that really has none."], "caution": "Some of these results are doubtful; see the notes after them.", "structure": {"cell": {"a": 8.294, "c": 20.604}, "sites": [["Na", "3a", 0, 0, 0], ["Na", "9e", 0.5, 0, 0], ["Y", "9d", 0.5, 0, 0.5], ["U", "3b", 0, 0, 0.5], ["Se", "6c", 0, 0, 0.2442], ["Se", "18h", 0.1636, 0.8364, 0.0881]], "relaxed_in": "r²SCAN+rVV10", "starting_structure": "a calculated one from the Alexandria database"}, "values": {"refractive_index_at_long_wavelengths": 2.46, "electronic_permittivity": 6.07, "refractive_index_at_589_nm": 2.24, "refractive_index_at_589_nm_by_polarisation": {"across c": 2.22, "along c": 2.28}, "birefringence_at_long_wavelengths": 0.272, "birefringence_at_589_nm": 0.104, "abbe_number": null, "onset_of_direct_absorption_at_1_per_μm_eV": 1.11, "onset_above_band_gap_eV": 0.02, "onset_of_direct_absorption_at_10_per_μm_eV": 3.97, "direct_absorption_at_589_nm_per_μm": 4.0, "efficiency_of_an_ideal_solar_cell_0.5_μm_thick_by_direct_absorption_percent": 30.3}, "ground_state": {"method": "r²SCAN+rVV10", "program": "dft", "energy_above_hull_meV_per_atom": 6, "magnetic_order": "antiferromagnetic"}, "notes_on_the_results": {"notes": ["Every transition is moved up by 0.80 eV, which makes the least direct gap 1.10 eV, as in HSE06. That is also its band gap. The calculated cell, of 32 atoms, is nearly 8 copies of a smaller one, whose bands it folds together, so the least direct gap here may be an indirect gap of that smaller cell.", "The transition across r²SCAN+rVV10's least direct gap is weak: its Kane energy 2|p|²/m is 0.11 eV, as a mean over polarisations (0.14 across c and 0.03 along c). Several states lie at each end, and the Kane energy is summed over those at one end. The first transition at that point whose mean Kane energy is 1 eV or more lies 2.74 eV higher.", "The polarisations' onsets lie close together: their spread, from where one reaches 1 per μm to where all do, is 0.02 eV.", "Up to 8 eV, the mean ε₂, smoothed by 0.1 eV, has peaks of 2.3 at 1.3 eV, 9.1 at 4.4 eV and 8.3 at 7.6 eV.", "Light of 589 nm lies above the direct gap, so the index there is the real part of a complex one, which we haven't tested and which can change fast with the wavelength. The mean index rises by 0.1120 from 656 to 486 nm, for an Abbe number of 11.0, which doesn't count, since the crystal absorbs at or near those wavelengths.", "Sunlight (AM1.5G) offers 44.3 mA/cm² above the band gap of 1.10 eV, of which a film 500 nm thick on a mirror, with no reflection at its front, absorbs 41.0. With only the radiative loss of a perfect absorber with that gap, a film's efficiency would be 30.3%. That is as uncertain as the absorption near the edge.", "The shift exceeds the gap that it corrects, so the strength of the absorption near the edge is uncertain. Where that absorption is strong, the index is uncertain too, even at long wavelengths. In a magnet one shift for all transitions is crude, and those within an ion's own shell, which colour many such crystals, are missing. Its magnetic order, with its orbitals, has less symmetry than the given structure, and so adds to any difference between polarisations. Domains, or warmth, would average that part out. With uranium, spin–orbit coupling could lower the edge by anything from almost nothing to about 1.2 eV, and no value from this spectrum is corrected for that. If p, d or f levels of uranium form a band edge, spin–orbit coupling mixes them, which can brighten a weak or forbidden transition, though not one that parity forbids. r²SCAN+rVV10 misplaces the f levels of uranium, so the transitions from or to them are unreliable.", "The order of its spins splits polarisations that the given structure makes alike, so the spread of the onsets is unsure, and the birefringence may owe something to that order.", "The remaining notes are on the crystal's structure and ground state.", "The ground state's band edges weren't searched for again with spin–orbit coupling, so its gap with that may be too wide."]}, "run_times": {"this_property": ["HSE06 single point with band energies, 2 runs (32 atoms, 8 k-points, bands at 5 k-points, spin-polarised): 26 to 43 min each on 32 vCPUs (Intel Xeon).", "PBEsol+U single point, with its SCF unconverged, 2 runs (32 atoms, 4 k-points, spin-polarised): 5.7 to 10 min each on 4 vCPUs (Intel Xeon).", "PBEsol+U single point (32 atoms, 4 k-points, spin-polarised): 5.5 min on 16 vCPUs (Intel Xeon).", "PBEsol+U single point (32 atoms, 4 k-points, spin-polarised): 42 s on 4 vCPUs (Intel Xeon).", "PBEsol+U search for the lowest filling of the orbitals (32 atoms, 4 k-points, spin-polarised, light settings): 8.5 min on 4 vCPUs (Intel Xeon).", "r²SCAN+rVV10 single point with independent-particle optics, 2 runs (32 atoms, 64 k-points, spin-polarised): 29 min (1 k-point for the optics, 94 empty bands) and 1.9 h (202 empty bands, k·p interpolation between the k-points) on 32 vCPUs (Intel Xeon).", "Together these used 116 vCPU-hours."]}}